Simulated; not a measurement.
{"formula": "MnAl4", "space_group": "Cm", "property": "electric field gradients and quadrupole couplings", "method": {"name": "r²SCAN", "program": "dft", "known_error": "In our tests on 74 crystals, none a known magnet or with a U, 83 quadrupole couplings lay typically 10% from the measured ones, but small ones can be far off, and in four salts with nearly degenerate d orbitals Fe's Mössbauer splittings were mostly 1.6 to 3 times too large."}, "notes": ["The gradients are for atoms at rest. Vzz is the tensor's principal value of largest size. A coupling is the size of eQVzz/h, for the isotope's tabulated quadrupole moment Q (Stone, IAEA, INDC(NDS)-0833, 2021). A site's number counts its element's sites in the structure's order.", "The remaining notes are on the crystal's structure and ground state.", "r²SCAN can give a metal moments that are too large, or that the real one lacks, and can choose the wrong order."], "caution": "Some of these results are doubtful; see the notes after them.", "values": {"sites": {"Mn1": {"Vzz_1e21_V_per_m2": 0.89, "asymmetry": 0.7, "isotope": "55Mn", "quadrupole_coupling_size_MHz": 7.11, "highest_NQR_line_MHz": 1.98}, "Mn2": {"Vzz_1e21_V_per_m2": -2.1, "asymmetry": 0.19, "isotope": "55Mn", "quadrupole_coupling_size_MHz": 16.8, "highest_NQR_line_MHz": 4.99}, "Al1": {"Vzz_1e21_V_per_m2": 2.15, "asymmetry": 0.54, "Vzz_axis": "at 67° to its shortest bond (to Mn)", "isotope": "27Al", "quadrupole_coupling_size_MHz": 7.64, "highest_NQR_line_MHz": 2.18}, "Al2": {"Vzz_1e21_V_per_m2": 2.11, "asymmetry": 0.78, "Vzz_axis": "at 68° to its shortest bond (to Mn)", "isotope": "27Al", "quadrupole_coupling_size_MHz": 7.48, "highest_NQR_line_MHz": 2.05}, "Al3": {"Vzz_1e21_V_per_m2": 2.57, "asymmetry": 0.48, "isotope": "27Al", "quadrupole_coupling_size_MHz": 9.12, "highest_NQR_line_MHz": 2.63}, "Al4": {"Vzz_1e21_V_per_m2": -1.66, "asymmetry": 0.79, "Vzz_axis": "towards a neighbouring Mn", "isotope": "27Al", "quadrupole_coupling_size_MHz": 5.89, "highest_NQR_line_MHz": 1.61}, "Al5": {"Vzz_1e21_V_per_m2": 2.08, "asymmetry": 0.77, "isotope": "27Al", "quadrupole_coupling_size_MHz": 7.36, "highest_NQR_line_MHz": 2.02}, "Al6": {"Vzz_1e21_V_per_m2": -4.32, "asymmetry": 0.46, "Vzz_axis": "towards a neighbouring Mn", "isotope": "27Al", "quadrupole_coupling_size_MHz": 15.3, "highest_NQR_line_MHz": 4.43}, "Al7": {"Vzz_1e21_V_per_m2": -1.2, "asymmetry": 0.83, "isotope": "27Al", "quadrupole_coupling_size_MHz": 4.26, "highest_NQR_line_MHz": 1.16}}}, "structure": {"cell": {"a": 5.106, "b": 17.383, "c": 5.033, "beta": 99.64}, "sites": [["Mn", "2a", 0, 0, 0], ["Mn", "4b", 0.1422, 0.3621, 0.6545], ["Al", "2a", 0.4908, 0, 0.8433], ["Al", "2a", 0.8354, 0, 0.4806], ["Al", "4b", 0.1512, 0.118, 0.7731], ["Al", "4b", 0.2689, 0.2295, 0.3972], ["Al", "4b", 0.3063, 0.3743, 0.1727], ["Al", "4b", 0.3267, 0.0754, 0.3053], ["Al", "4b", 0.4525, 0.2466, 0.9119]], "relaxed_in": "r²SCAN", "starting_structure": "a guess, made by putting other elements into another crystal's structure, and relaxing or resizing it with learned potentials"}, "ground_state": {"method": "r²SCAN", "program": "dft", "energy_above_hull_meV_per_atom": 28, "magnetic_order": "antiferromagnetic"}, "notes_on_the_results": {"notes": ["By Löwdin's projections, Al1's p orbital along the axis of Vzz holds 0.64 electrons, and the two across it 0.78 each on average; Al3's p orbital along the axis of Vzz holds 0.64 electrons, and the two across it 0.78 each on average; Al6's p orbital along the axis of Vzz holds 0.86 electrons, and the two across it 0.66 each on average. These counts move charge from anions to cations, so they compare only between sites with like neighbours, and to about 0.03 electron. In our tests such counts followed large changes of a gradient, but not always those of about 10%.", "At Mn1 and Mn2, a coarser mesh of k-points may change the gradient by up to a quarter, or by 0.04 × 10²¹ V/m² where it is small.", "The gradients are those of the magnetic state, whose order, uneven filling of the orbitals or slight distortion can give a site a gradient or an asymmetry that the structure's symmetry forbids. Where it makes a site's atoms differ, the largest is given. Vzz runs from −1.66 to −1.59 at Al4 and from −1.20 to −1.11 at Al7. An NQR line leaves out the hyperfine field of that order, which would split it.", "Where the asymmetry is near 1, Vzz's sign and axis say little.", "The remaining notes are on the crystal's structure and ground state.", "In its magnetic order, a distortion shifts atoms by up to 0.01 Å, which is averaged out in the structure that is given."]}, "run_times": {"this_property": ["r²SCAN single point with electric field gradients, 2 runs (30 atoms, spin-polarised): 90 s (128 k-points) and 2.0 min (240 k-points) on 16 vCPUs (AMD EPYC).", "r²SCAN single point (30 atoms, 240 k-points, spin-polarised): 2.2 min on 16 vCPUs (AMD EPYC).", "Together these used 91 vCPU-minutes."]}}